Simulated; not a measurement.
{"formula": "Ta3WIr4", "space_group": "Pmmm", "property": "surface energy and work function", "of": {"face": "(0 0 1)", "terminations": ["TaIr, with WIr at 1.95 Å beneath it as cut", "TaIr, with TaIr at 2.07 Å and WIr at 4.03 Å beneath it as cut"]}, "method": {"name": "r²SCAN on a slab", "program": "dft", "known_error": "In our r²SCAN tests, work functions were 0.2 eV too low on average and up to 0.7 (37 faces of 16 crystals), and five elements' mean surface energies within 21% of measurement; compounds' are untested."}, "notes": ["The surface stress is rough: in our test on one face of a metal, it went from 0.8 to 1.9 N/m with the mesh and the thickness.", "The cut breaks 25.8 Ta–Ir (2.81 to 2.87 Å), 12.9 Ir–Ir (2.85 Å) and 12.9 Ta–Ta (2.91 Å) bonds per nm², for the two new faces together.", "The slab's two sides differ, so its energy and stress are their means, and any pair of numbers is in the order of the terminations.", "The slab is bare and stoichiometric. A learned potential (PET-OMat) chose its cut and starting positions, from which r²SCAN relaxed it, with its middle held. A reconstruction may have been missed, and no other thickness was tried.", "The values leave out spin–orbit coupling."], "structure": {"cell": {"a": 3.874, "b": 4.003, "c": 8.051}, "sites": [["Ta", "1a", 0, 0, 0], ["Ta", "2r", 0, 0.5, 0.2622], ["W", "1c", 0, 0, 0.5], ["Ir", "1f", 0.5, 0.5, 0], ["Ir", "1h", 0.5, 0.5, 0.5], ["Ir", "2s", 0.5, 0, 0.2527]], "relaxed_in": "r²SCAN", "starting_structure": "a calculated one from the Alexandria database", "slab": {"atoms": 16, "thickness_A": 16.1, "surface_cell": {"a": 3.87, "b": 4.0, "gamma": 90.0}}}, "values": {"mean_surface_energy_J_per_m2": 3.19, "work_function_eV": [4.74, 4.72], "mean_tensile_surface_stress_averaged_over_directions_N_per_m": 4.8, "outer_atoms_move_out_from_slab_middle_A": [{"Ir": -0.1, "Ta": -0.02}, {"Ta": 0.03, "Ir": -0.11}]}, "ground_state": {"method": "r²SCAN", "program": "dft", "energy_above_hull_meV_per_atom": 19, "magnetic_order": "none"}, "run_times": {"this_property": ["The learned potential PET-OMat, first guess at the structure, which DFT may not use (8 atoms): 7 s on 4 vCPUs (Intel Xeon).", "The learned potential PET-OMat, screening and relaxations of candidate slabs, 3 runs (at most 112 atoms): from 31 s (1 face) to 79 s (12 faces) on 16 vCPUs, summing to 2.4 min.", "r²SCAN relaxation in a fixed cell, 3 runs (cell with vacuum): from 52 s (16 atoms, 90 k-points, 5 steps) to 2.7 min (40 atoms, 28 k-points, 8 steps) on 16 vCPUs (Intel Xeon), summing to 4.7 min.", "r²SCAN single point, 6 runs: from 17 s (8 atoms, 1,764 k-points) to 1.9 min (40 atoms, 60 k-points, cell with vacuum) on 16 vCPUs (Intel Xeon), summing to 5.6 min.", "Together these used 3.4 vCPU-hours.", "These runs were for 3 cuts of its faces together."]}}